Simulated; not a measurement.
{"formula": "TbHg", "space_group": "Pm-3m", "property": "vacancy", "of": {"defect": "Hg vacancy", "charge": 0}, "method": {"name": "r²SCAN supercell, relaxed in a fixed cell", "program": "our DFT code", "known_error": "In 25 pure metals the vacancy's energy was 0.3 eV from the measured one on average and up to 1.1 eV off; no alloy or metallic compound was checked, and of magnetic compounds only two oxides, whose O vacancies were 0.3 and 0.9 eV too high."}, "notes": ["It is in a supercell of 54 atoms that repeats every 11.1 Å.", "Its cell was run without spin, so no moment was looked for.", "The 4f electrons of Tb are held in the core, so their moments are left out, and their number can't change beside a vacancy.", "In the compound the chemical potential of Hg is at most its element's, and wherever it is lower, the vacancy costs less by as much.", "The values leave out spin–orbit coupling.", "The remaining notes are on the crystal's structure and ground state.", "Tb is calculated as trivalent, with its 4f electrons held in the core, so their moment and levels are left out. Its PAW file is pslibrary's, regenerated with an added f projector that was set by agreement with VASP.", "The ground state's values with spin–orbit coupling are our DFT code's without it, plus the changes that VASP finds in r²SCAN, since our DFT code can't add it with our PAW files that hold 4f electrons in the core."], "values": {"formation_energy_with_its_atom_put_in_its_element_eV": 1.78, "the_same_with_no_atom_moved_eV": 1.83, "element_as": "solid Hg (space group R-3m)", "change_of_net_moment_without_4f_moments_muB": null}, "structure": {"cell": {"a": 3.707}, "sites": [["Tb", "1a", 0, 0, 0], ["Hg", "1b", 0.5, 0.5, 0.5]], "relaxed_in": "r²SCAN", "starting_structure": "a measured one from the Crystallography Open Database"}, "ground_state": {"method": "r²SCAN", "program": "our DFT code", "energy_above_hull_meV_per_atom": 0, "magnetic_order_without_4f_moments": "none"}, "notes_on_the_results": {"notes": ["Relaxing moves the nearest atoms: 8 Tb by 0.03 Å inwards; 6 Hg by 0.08 Å inwards.", "A learned potential (PET-OMat) gave DFT its first guess, and found no other low minimum by pushing the atoms around this vacancy."]}, "run_times": {"this_property": ["The learned potential PET-OMat, relaxations of a supercell with a vacancy (53 atoms, 1 defect position): 21 s on 16 vCPUs (AMD EPYC).", "Our DFT code, r²SCAN relaxation in a fixed cell, 2 runs (3×3×3 k-mesh): 25 s (53 atoms, 4 steps) and 27 s (54 atoms, 3 steps) on 16 vCPUs (AMD EPYC).", "Our DFT code, r²SCAN single point, 2 runs (2 atoms): 4 s (9×9×9 k-mesh) and 6 s (2,916 k-points) on 4 vCPUs (AMD EPYC).", "Our DFT code, r²SCAN single point, 2 runs (53 atoms): 18 s (3×3×3 k-mesh) and 41 s (108 k-points) on 16 vCPUs (AMD EPYC).", "Together these used 36 vCPU-minutes.", "Its runs, timed or not, include those on the perfect crystal, but not any shared ones behind its element's energy."]}}